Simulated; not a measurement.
{"formula": "I", "space_group": "Cmce", "property": "sound speeds, the Debye temperature, and rough estimates of the thermal conductivity", "method": {"name": "Christoffel's equation for sound, starting from the crystal as relaxed in BEEF-vdW", "program": "VASP 6.6.1", "run_in": "BEEF-vdW", "by_quantity": ["Debye temperature, longitudinal speed of sound, transverse speed of sound: BEEF-vdW, from the elastic constants"], "in_general": "The elastic constants, from strained cells in the ground state's own method, give the speeds and the Debye temperature. Cahill's model gives the conductivity of a glass, and Slack's formula a rough one for the crystal, with no scattering calculated and the anharmonicity guessed from Poisson's ratio. In our test on 51 measured crystals, with r²SCAN's elastic constants, Slack's was typically off by a factor of 2.6, either way. The ground state's own program gives the stresses. Our own scripts fit the elastic constants to them, and apply the published formulas.", "caveats": ["Its strongest bonds join up in one direction at most, so the forces between its chains, molecules, ions or lone atoms set most of its speeds. Vibrations, which are left out, would soften those forces. Cahill's model counts every atom, and so can be too high for a crystal of stiff molecules."]}, "notes": ["Its strongest bonds join up in one direction at most, so the forces between its chains, molecules, ions or lone atoms set most of its speeds. Vibrations, which are left out, would soften those forces. Cahill's model counts every atom, and so can be too high for a crystal of stiff molecules."], "values": {"longitudinal_sound_speed_of_a_polycrystal_in_km/s": 1.66, "shear_sound_speed_of_a_polycrystal_in_km/s": 0.98, "Debye_mean_of_the_sound_speeds_in_km/s": 0.95, "highest_sound_speed_in_any_direction_in_km/s": 2.59, "lowest_sound_speed_in_any_direction_in_km/s": 0.56, "acoustic_impedance_of_a_polycrystal_in_MRayl": 7.0, "Debye_temperature_from_the_elastic_constants_in_K": 76, "least_lattice_thermal_conductivity_at_300_K_by_Cahill's_model_in_W/(m_K)": 0.15, "lattice_thermal_conductivity_at_300_K_by_Slack's_formula_in_W/(m_K)": 0.4}, "structure": {"cell": {"a": 8.283, "b": 4.867, "c": 9.913}, "sites": [["I", "8f", 0, 0.1521, 0.1196]], "relaxed_in": "BEEF-vdW", "starting_structure": "a measured one from the Crystallography Open Database"}, "notes_on_the_results": {"notes": ["Sound, from the elastic constants by VASP's BEEF-vdW: in a polycrystal 1.66 km/s lengthwise and 0.98 in shear, from a bulk modulus of 6.2 GPa, a shear modulus of 4.1 GPa and a density of 4.22 g/cm³. Its acoustic impedance is 7.0 MRayl.", "The three waves' speeds in km/s are 1.41, 0.71 and 0.56 along a; 1.90, 1.58 and 0.71 along b; 2.21, 1.90 and 0.56 along c. Over all directions they range from 0.56 to 2.59.", "Debye temperature: 76 K, from a mean speed of 0.95 km/s, which is over the single crystal's directions and weights the slowest waves most.", "Cahill's model gives 0.15 W/(m K) at 300 K for the conductivity that its lattice would have as a glass, which is roughly the least that it could have.", "Slack's formula gives 0.45 W/(m K) at 300 K, for 4 atoms in the primitive cell and a Grüneisen parameter of 1.41, which is only guessed from Poisson's ratio, 0.23. No scattering of phonons was calculated."]}, "run_times": {"this_calculation": ["The learned potential PET-OMat, finite-difference Hessian to precondition DFT's relaxation, 7 runs (4 atoms): 9 to 11 s each on 4 vCPUs (AMD EPYC), summing to 65 s.", "VASP, BEEF-vdW relaxation in a fixed cell for the elastic constants, 7 runs (4 atoms, 108 k-points): from 22 s (1 step) to 2.4 min (3 steps) on 16 vCPUs (AMD EPYC), summing to 11 min.", "Together these used 2.9 vCPU-hours."]}}